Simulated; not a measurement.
{"material": "rutile TiO₂ with 2 Al for Ti and 1 O vacancy in 8 formula units, in the lowest arrangement found, as a (101) film at +1% biaxial strain", "wanted": "its permittivity, soft modes and gap, as a capacitor's dielectric", "series": ["rutile TiO₂ with n times 2 Al for Ti and 1 O vacancy, in the lowest arrangement found, as a (101) film at +1% biaxial strain: the share changes", "rutile TiO₂ with 2 Al for Ti and 1 O vacancy in 8 formula units, in the lowest arrangement found, as a (hkl) film at +1% biaxial strain: the film's plane changes", "rutile TiO₂ with 2 Al for Ti and 1 O vacancy in 8 formula units, in the lowest arrangement found, as a (101) film under biaxial strain: the strain changes"], "method": "Plane-wave PAW DFT in VASP 6.6.1 (a patched build, r10), at 0 K and without spin, in a neutral periodic cell, Ti₆Al₂O₁₅. It has a cutoff of 600 eV, mostly the GW potentials, a correction for Pulay stress, and 16 k-points, moved a quarter of a step off Γ. The learned potential PET-MAD relaxed all 16 distinct arrangements of the added and missing atoms, and the film keeps the stress-free cell's. It then searched for distortions from 33 shaken starts, and PBEsol relaxed its lowest 2 minima and went on from the lowest. The arrangements had two searches, of which the second and longer favoured symmetric ones, and replaced the first only if PBEsol put it 3 meV per formula unit lower. As the cell repeats, its added Al atoms form endless sheets of sites under 4.7 Å apart. Each functional relaxed the atoms and the lattice itself, and went on downhill wherever a vibration at Γ was unstable, alone or with a strain, whose stiffness was taken from the learned potential. So only distortions with this cell's period were tried. The film is a bulk cell with no surfaces, which can stretch and shear out of its plane. Its strain is counted from the stress-free cell's lattice in the same functional, with the shear that its dopants' order gives it, and is positive in tension. Force constants are by central differences: along all 66 directions in PBEsol, and along the soft and polar ones (8 in r²SCAN+rVV10 and 12 in the LDA) in the others, with PBEsol's between the rest. Optical permittivities and Born charges are by perturbation theory, which VASP doesn't have for meta-GGAs. So each permittivity that is labelled r²SCAN+rVV10 has that functional's structure and forces, but PBEsol's optical part and Born charges on that structure. For fields of 1 MV/cm, the atoms are relaxed at fixed strain under the field's forces on their zero-field Born charges, with the symmetry that the field leaves. Gaps are on a finer mesh through Γ. A hybrid's is for the r²SCAN+rVV10 structure, as PBEsol's gap there plus the hybrid's change from it on a coarse mesh. The dielectric-dependent hybrid is PBE0 with its share of exact exchange set to 1 over PBEsol's mean optical permittivity there.", "definitions": "Permittivities are relative and at fixed strain, for one domain with classical ions at 0 K, and have no part from moving walls, hopping defects or carriers. a, b and c are the conventional axes of the ideal rutile structure, as this cell deforms them. Where it shears them, values along a, b and c are along the three perpendicular directions that lie nearest to them. A mean is a third of the trace. A numerical range is for every force constant being 0.1 eV/Å² stiffer or softer, and a permittivity is given as over a value where a direction that carries a dipole is too flat to resolve. The permittivity between two fields is the change in electric displacement over the change in field, each applied to the relaxed cell. An axis's soft mode is the lowest transverse vibration that gives at least a tenth of the ions' permittivity along it, or else the one that gives most. Where several give about a tenth, a slight change in the forces can change which that is. Even with no strain, a film's plane can split equal vibrations, and so their share. A negative frequency is an imaginary one. A polar distortion is one that allows a polarisation which the ions on their ideal sites wouldn't, and may be only a dopant's off-centring. Shifts are from the nearest ideal sites, less the anions' mean shift. Their polarisation has no part from the electrons, and includes that of the atoms that move around a dopant or vacancy, which isn't ferroelectricity. Space groups hold within 0.012 Å, and coordinations are Hoppe's effective ones. A cell's framework is the bonds of the cations on Ti's sites, up to 1.3 times each one's mean length. The cell counts as its phase while it keeps most of the ideal framework's bonds, gains few others, and keeps roughly its shape, so it may be tilted, distorted, or rebuilt around a dopant.", "known_errors": ["Against measurements, where the first method is judged by marks that were set beforehand. In these checks alone, a cell with any polar distortion counts as having a 1/ε of 0, since none of the measured crystals is ferroelectric.", "1/ε of rutile, anatase, SnO₂ and GeO₂ at room temperature, in r²SCAN+rVV10, PBEsol and the LDA: 7 values are off by a mean 27%, 31% and 21%, or with signs −23%, −31% and −19% (mark 20%). That misses.", "1/ε of rutile, titanates and BaZrO₃ under 50 K, in r²SCAN+rVV10, PBEsol and the LDA: 6 values are off by a mean 32%, 49% and 31%, or with signs −27%, −49% and −2.7% (mark 20%). That misses.", "1/ε between undoped oxides or their axes, in r²SCAN+rVV10, PBEsol and the LDA: 20 changes are off by 23%, 24% and 26% of their mean size (mark 50%); the sign is right in 20, 20 and 20 of 20 (mark 80%). That passes. Scored again afterwards, with each polar cell's own permittivity: 20 changes are off by 24%, 26% and 26% of their mean size; the sign is right in 20, 19 and 20 of 20.", "1/ε with doping or alloying, in rutile, perovskites and MgO, where Al in rutile has only a sign, in r²SCAN+rVV10, PBEsol and the LDA: 7 changes are off by 132%, 122% and 136% of their mean size (mark 50%); the sign is right in 8, 5 and 7 of 10 (mark 80%). That misses. Scored again afterwards, with each polar cell's own permittivity: 7 changes are off by 62%, 72% and 63% of their mean size; the sign is right in 8, 6 and 7 of 10.", "Anatase's soft mode under strain, with no measurement on strained rutile, in r²SCAN+rVV10, PBEsol and the LDA: 3 changes are off by 113%, 121% and 62% of their mean size (mark 50%); the sign is right in 3, 3 and 3 of 3 (mark 100%). That misses.", "SrTiO₃'s permittivity between ±1 MV/cm at room temperature, from a fit that is probably extrapolated, and which of two directions in rutile a field lowers more, in r²SCAN+rVV10, PBEsol and the LDA: 1 value is off by 39%, 54% and 17%, or with signs 39%, 54% and 17% (mark 30%); the sign is right in 1, 1 and 1 of 1 (mark 100%). That misses.", "Undoped oxides' soft modes at room temperature, in r²SCAN+rVV10, PBEsol and the LDA: 11 values are off by a mean 17%, 27% and 15%, or with signs −14%, −27% and −9% (mark 15%). That misses.", "Lattice constants from rutile to RuO₂, IrO₂ and SnO₂, in r²SCAN+rVV10, PBEsol and the LDA: 6 changes are off by 10%, 17% and 16% of their mean size (mark 20%); the sign is right in 6, 6 and 6 of 6 (mark 100%). That passes.", "Undoped oxides' lattice constants at room temperature, in r²SCAN+rVV10, PBEsol and the LDA: 12 values are off by a mean 0.2%, 0.3% and 1.2%, or with signs −0.2%, −0.3% and −1.2% (mark 0.5%). That passes.", "Undoped oxides' optical permittivity, which for the first method is PBEsol's on its structure, in r²SCAN+rVV10, PBEsol and the LDA: 7 values are off by a mean 15%, 16% and 15%, or with signs 15%, 16% and 15% (mark 10%). That misses.", "Undoped oxides' gaps, mostly optical ones, in HSE06, the dielectric-dependent hybrid, r²SCAN+rVV10, PBEsol and the LDA: 18 values are off by a mean 8%, 6%, 29%, 42% and 40%, or with signs −2.6%, 3.0%, −29%, −42% and −40% (mark 10%); 11 changes are off by 38%, 20%, 38%, 48% and 43% of their mean size (mark 50%); the sign is right in 10, 11, 10, 9 and 10 of 11 (mark 80%). That passes.", "Undoped rutile TiO₂ is much too soft here. Its permittivity in r²SCAN+rVV10 is about 270 along a and 440 along c, against a measured 90 and 167 at room temperature, and 115 and 251 at 4 K (Samara and Peercy). So it probably turns polar too readily with strain or dopants. In PBEsol even the stress-free crystal distorts, by its vibration at (½, ½, ¼), which the real one doesn't.", "A ferroelectric cell's permittivity is that of one frozen domain. So a dopant or strain that makes it more polar can lower it here, and yet raise it at room temperature, by bringing the Curie point nearer. No such permittivity has a check against measurements.", "A finer k-mesh moved a soft mode's force constant by up to 0.1 eV/Å² in rutile, anatase and SrTiO₃, which is about 3% of a permittivity of 100, and 30% of one of 1,000. Equivalent axes can differ by as much. Four cases were repeated whole on finer meshes, which moved their gaps by under 1%.", "In the first 63 repeats in Quantum ESPRESSO, with other potentials, PBEsol's 1/ε differed by a median 3%. Soft crystals differed more: KTaO₃'s permittivity was about 330 here and 2,500 there, and BaO's 109 and 75.", "A doped cell is one arrangement, and not an average over them. So the arrangement, and the cell's shape, can decide the sign of a change, and of a trend with the share.", "The learned potential slightly favours polar forms. Of the first 135 cells that were searched again from another seed, two ended lower, by 1 and 4 meV per formula unit. "], "static_permittivity_normal_to_the_film": {"r²SCAN+rVV10": 60.4, "PBEsol": 69.5, "LDA": 60.1}, "static_permittivity_along_a_b_c": {"r²SCAN+rVV10": [28.2, 28.7, 72.5], "PBEsol": [28.2, 28.8, 84.5], "LDA": [29.6, 30.1, 72.5]}, "mean_static_permittivity": {"r²SCAN+rVV10": 43.1, "PBEsol": 47.2, "LDA": 44.0}, "principal_static_permittivities": {"r²SCAN+rVV10": [27.1, 29.3, 73.0], "PBEsol": [25.6, 30.8, 85.1], "LDA": [28.7, 30.6, 72.8]}, "optical_permittivity_along_a_b_c": {"PBEsol on the r²SCAN+rVV10 structure": [5.49, 5.51, 6.49], "PBEsol": [5.42, 5.44, 6.44], "LDA": [5.55, 5.58, 6.53]}, "normal to the film": {"static_permittivity's_numerical_range": {"r²SCAN+rVV10": [59.0, 61.9], "PBEsol": [67.5, 71.6], "LDA": [58.7, 61.5]}, "permittivity_between_fields_of_±1_MV_per_cm": {"r²SCAN+rVV10": 59.5, "PBEsol": 68.1, "LDA": 59.3}, "polarisation_gained_in_each_field_uC_per_cm2": {"r²SCAN+rVV10": [5.07, 5.29], "PBEsol": [5.73, 6.16], "LDA": [5.09, 5.24]}, "energy_stored_in_each_field_J_per_cm3": {"r²SCAN+rVV10": [2.49, 2.62], "PBEsol": [2.8, 3.06], "LDA": [2.5, 2.61]}}, "soft_mode_along_a_b_c_per_cm": {"r²SCAN+rVV10": [264, 264, 133], "PBEsol": [254, 254, 127], "LDA": [270, 261, 130]}, "its_share_of_the_ions'_permittivity": {"r²SCAN+rVV10": [0.13, 0.2, 0.4], "PBEsol": [0.13, 0.19, 0.58], "LDA": [0.15, 0.1, 0.27]}, "the_cell's_lowest_and_highest_optical_vibration_per_cm": {"PBEsol": [90, 844]}, "gap_eV": {"r²SCAN+rVV10": 2.55, "PBEsol": 2.16, "LDA": 2.12, "HSE06": 3.78, "dielectric-dependent hybrid": 3.78}, "dielectric-dependent_hybrid's_share_of_exact_exchange": 0.172, "space_group": {"r²SCAN+rVV10": "P1, whose arrangement is itself polar", "PBEsol": "P1, whose arrangement is itself polar", "LDA": "P1, whose arrangement is itself polar"}, "a_b_c_A": {"r²SCAN+rVV10": [4.56, 4.58, 2.947], "PBEsol": [4.575, 4.594, 2.941], "LDA": [4.528, 4.549, 2.92]}, "angles_deg": {"r²SCAN+rVV10": [89.5, 90.4, 88.2], "PBEsol": [89.5, 90.4, 88.0], "LDA": [89.6, 90.5, 88.3]}, "volume_per_formula_unit_A3": {"r²SCAN+rVV10": 30.76, "PBEsol": 30.89, "LDA": 30.07}, "mean_polar_shift_of_Ti_along_a_b_c_A": {"r²SCAN+rVV10": [-0.045, -0.044, 0.042], "PBEsol": [-0.05, -0.049, 0.046], "LDA": [-0.039, -0.039, 0.041]}, "polarisation_of_the_ions'_shifts_by_formal_charges_uC_per_cm2": {"r²SCAN+rVV10": 13.8, "PBEsol": 15.0, "LDA": 12.7}, "as_a_film": {"normal_along_a_b_c": [0.54, -0.01, 0.84], "mean_stress_in_the_plane_GPa": {"r²SCAN+rVV10": 3.2, "PBEsol": 3.0, "LDA": 3.3}, "energy_over_the_stress-free_cell_meV_per_formula_unit": {"r²SCAN+rVV10": 6.5, "PBEsol": 5.7, "LDA": 6.4}}, "what_explains_them_in_r²SCAN+rVV10": {"by_element": {"Al": {"mean_bond_A": 1.88, "shortest_bond_A": 1.781, "coordination": 5.4, "largest_shift_A": 0.28, "mean_PBEsol_born_charge_along_a_b_c_e": [3.44, 3.46, 3.52]}, "Ti": {"mean_bond_A": 1.93, "shortest_bond_A": 1.751, "coordination": 5.3, "largest_shift_A": 0.45, "mean_PBEsol_born_charge_along_a_b_c_e": [5.09, 5.11, 6.37]}, "O": {"largest_shift_A": 0.28, "mean_PBEsol_born_charge_along_a_b_c_e": [-2.49, -2.51, -3.02]}}, "framework's_bonds": {"ideal": 45, "lost": 0, "new": 0}, "cations_on_the_sites_beside_each_anion_vacancy": ["Al Ti Ti"], "valence_edge": {"over_the_mean_potential_at_the_oxygen_cores_eV": 122.67, "elements'_shares": {"O": 0.97}}, "conduction_edge": {"over_the_mean_potential_at_the_oxygen_cores_eV": 125.22, "elements'_shares": {"Ti": 0.89, "O": 0.09}}}, "changes": {"from": "rutile TiO₂ with 2 Al for Ti and 1 O vacancy in 8 formula units, in the lowest arrangement found, as a (101) film at 0% biaxial strain", "1000 over the static permittivity normal to the film": {"r²SCAN+rVV10": -0.4, "PBEsol": -0.5, "LDA": -0.5, "methods_agree_on_the_sign": "too close to tell"}, "1000 over the mean static permittivity": {"r²SCAN+rVV10": -0.6, "PBEsol": -0.9, "LDA": -0.4, "methods_agree_on_the_sign": "too close to tell"}, "the permittivity between fields of ±1 MV/cm normal to the film": {"r²SCAN+rVV10": 1.4, "PBEsol": 2.3, "LDA": 1.3, "methods_agree_on_the_sign": "too close to tell"}, "the gap, in eV": {"r²SCAN+rVV10": -0.02, "PBEsol": -0.01, "LDA": -0.02, "HSE06": -0.02, "dielectric-dependent hybrid": 0.0, "methods_agree_on_the_sign": "too close to tell"}}, "r²SCAN+rVV10_structure": {"cell_A": [[4.628, 4.652, -0.002], [4.491, -4.506, -0.036], [-4.542, -0.104, -5.875]], "fractional_positions": {"Al": "0.3694 0.8676 0.7350; 0.8743 0.3948 0.7905", "Ti": "0.1044 0.6311 0.2625; 0.3246 0.2535 0.5060; 0.5818 0.1014 0.2027; 0.9812 0.9973 0.9957; 0.7351 0.7520 0.5037; 0.4681 0.4953 0.9912", "O": "0.3712 0.1741 0.7397; 0.3731 0.5652 0.7386; 0.0578 0.7523 0.5060; 0.4509 0.7530 0.5048; 0.1339 0.3205 0.2603; 0.1363 0.9404 0.2616; 0.1892 0.4970 0.9938; 0.8810 0.0809 0.7546; 0.8798 0.6756 0.7568; 0.6067 0.2556 0.5119; 0.6265 0.4256 0.2527; 0.2940 0.9892 0.9792; 0.6857 0.9949 0.9880; 0.6259 0.8258 0.2505; 0.8041 0.5066 0.0143"}}, "run_times": ["a search with the learned potential PET-MAD, 2 runs (23 atoms): 87 to 105 s each on 16 vCPUs (AMD EPYC, Intel Xeon).", "a search with the learned potential PET-MAD (23 atoms): 110 s on 32 vCPUs (Intel Xeon).", "PBEsol relaxation in VASP, 10 runs (23 atoms): 133 to 742 s each on 16 vCPUs (AMD EPYC, Intel Xeon).", "PBEsol forces on displaced atoms in VASP, 16 runs (23 atoms): 666 to 1,466 s each on 16 vCPUs (AMD EPYC, Intel Xeon).", "r²SCAN+rVV10 relaxation in VASP, 2 runs (23 atoms): 799 to 969 s each on 16 vCPUs (AMD EPYC, Intel Xeon).", "PBEsol permittivity and Born charges by perturbation theory in VASP, 3 runs (23 atoms): 727 to 1,410 s each on 16 vCPUs (AMD EPYC).", "r²SCAN+rVV10 forces on displaced atoms in VASP, 10 runs (23 atoms): 364 to 971 s each on 16 vCPUs (AMD EPYC, Intel Xeon).", "r²SCAN+rVV10 relaxation under constant forces in VASP, 2 runs (23 atoms): 1,204 to 1,216 s each on 16 vCPUs (AMD EPYC).", "r²SCAN+rVV10 levels on a fine mesh in VASP (23 atoms): 370 s on 16 vCPUs (AMD EPYC).", "PBEsol relaxation under constant forces in VASP, 2 runs (23 atoms): 270 to 286 s each on 16 vCPUs (AMD EPYC).", "PBEsol levels on a fine mesh in VASP, 3 runs (23 atoms): 176 to 267 s each on 16 vCPUs (AMD EPYC).", "LDA relaxation in VASP, 2 runs (23 atoms): 231 to 293 s each on 16 vCPUs (AMD EPYC, Intel Xeon).", "LDA forces on displaced atoms in VASP, 6 runs (23 atoms): 158 to 824 s each on 16 vCPUs (AMD EPYC).", "LDA permittivity and Born charges by perturbation theory in VASP (23 atoms): 731 s on 16 vCPUs (Intel Xeon).", "LDA relaxation under constant forces in VASP, 2 runs (23 atoms): 137 to 255 s each on 16 vCPUs (AMD EPYC, Intel Xeon).", "LDA levels on a fine mesh in VASP (23 atoms): 210 s on 16 vCPUs (AMD EPYC).", "HSE06 single point in VASP, 2 runs (23 atoms): 455 to 559 s each on 32 vCPUs (AMD EPYC).", "dielectric-dependent hybrid single point in VASP (23 atoms): 594 s on 32 vCPUs (AMD EPYC)."]}